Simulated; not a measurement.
{"formula": "CaIrF6", "space_group": "C2/m", "property": "relaxed structure and formation energy", "method": {"name": "r²SCAN+rVV10", "program": "Our DFT code, and our DFT code for spin–orbit coupling, in r²SCAN's locally collinear form", "known_error": "On layered crystals in our tests, it missed measured formation enthalpies by 0.08 eV per atom and volumes by 1.9% on average; but in 131 F-rich crystals, r²SCAN+rVV10, mostly without a U, made every volume smaller than the measured one, by 6% on average. Its competing phases and elements may have used any of our builds. Put on one zero, their energies agreed within 0.13 meV per atom in nine of ten, but about one magnetic run in fifty ended in another state."}, "notes": ["A learned potential took the relaxation's first steps, and DFT finished it. No distortion of lower symmetry was looked for, except any that an order of spins or orbitals brings, so the crystal may be unstable against one.", "The values with spin–orbit coupling rest on a further run, with no atom moved and the spins started along c. All the others leave it out. In our tests on six compounds, our DFT code and VASP differed by 0.01 eV per atom on average in the coupling's effect on the formation energy.", "The hull is built from a list of measured and predicted phases of these elements, in the same method. Most of those were relaxed by a learned potential and then loosely by DFT, which in a few left the potential's cell as it was.", "In our tests the cohesive energies of 22 transition metals missed by 0.4 eV per atom on average, and a compound carries its elements' errors in proportion.", "A label such as F1 counts that element's sites, in the structure's order.", "The formation energy is relative to fcc Ca, fcc Ir and F₂ molecules.", "Its gap is called direct or indirect in the zone of the magnetic cell, which is twice as large as the crystal's primitive cell and folds its bands.", "Without a U, the gap in r²SCAN+rVV10 of a compound with moments on an open d shell can be several times too narrow.", "The magnetic orders were compared without spin–orbit coupling, which is strong on Ir, and can change which is lowest.", "r²SCAN+rVV10 can choose the wrong magnetic order, or give one to a crystal that really has none."], "caution": "Some of these results are doubtful; see the notes after them.", "structure": {"cell": {"a": 5.486, "b": 7.718, "c": 5.103, "beta": 100.62}, "sites": [["Ca", "2a", 0, 0, 0], ["Ir", "2d", 0, 0.5, 0.5], ["F", "4i", 0.2197, 0, 0.6727], ["F", "8j", 0.1737, 0.3359, 0.7627]], "relaxed_in": "r²SCAN+rVV10", "before_relaxation": {"source": "a calculated one from the Alexandria database", "space_group": "C2/m", "cell": {"a": 5.511, "b": 8.494, "c": 5.3, "beta": 101.57}, "sites": [["Ca", "2a", 0, 0, 0], ["Ir", "2d", 0, 0.5, 0.5], ["F", "4i", 0.2413, 0, 0.7017], ["F", "8j", 0.1942, 0.3476, 0.7433]]}}, "values": {"formation_energy_eV_per_atom": -2.63, "energy_above_hull_meV_per_atom": 23, "cohesive_energy_eV_per_atom": 4.52, "band_gap_eV": 0.55, "gap_is_direct": false, "least_direct_gap_eV": 0.56, "density_g_per_cm3": 5.42, "volume_Å3_per_atom": 13.27, "magnetic_order": "antiferromagnetic", "kind_of_order_is_decided_in_this_method": false, "net_moment_μB_per_formula_unit": 0.0, "formation_energy_with_spin_orbit_eV_per_atom": -2.67, "band_gap_with_spin_orbit_eV": 0.83, "dimensions_of_bonding": 2, "is_polar": false, "nearest_neighbours_Å": {"Ir–F": 1.91, "Ca–F": 2.23}, "neighbours": {"Ca": "6 F (2 at 2.23 and 4 at 2.34 Å) [4 more F at 3.09 Å]", "Ir": "6 F (2 at 1.91 and 4 at 1.96 Å) [IrF₆ octahedron, angles 81 to 99°]", "F1": "1 Ir at 1.91 Å and 1 Ca at 2.23 Å", "F2": "1 Ir at 1.96 Å and 1 Ca at 2.34 Å"}, "shortest_distances_of_other_pairs_Å": {"Ca–Ir": 3.38}, "lowest_mixture_of_other_formulas": [{"formula": "CaF2", "space_group": "Fm-3m", "share_of_atoms": 0.375, "formation_energy_eV_per_atom": -4.289, "structure_is_from": "the Materials Project"}, {"formula": "IrF3", "space_group": "R-3c", "share_of_atoms": 0.333, "formation_energy_eV_per_atom": -1.545, "structure_is_from": "the Materials Project"}, {"formula": "IrF6", "space_group": "Pnma", "share_of_atoms": 0.292, "formation_energy_eV_per_atom": -1.646, "structure_is_from": "the Materials Project"}], "energy_above_that_mixture_meV_per_atom": -26}, "notes_on_the_results": {"notes": ["Through its 6 F, Ca shares edges with 2 Ir, and corners with 2 Ir. Through its 6 F, Ir shares edges with 2 Ca, and corners with 2 Ca.", "The strongest bonds, judged by their lengths, form layers, and the shortest contact between those is F–F at 2.65 Å.", "The crystal lies 23 meV per atom above another structure of this formula, one built by analogy with a form of CaRhF₆, in space group R-3. That structure has a formation energy of −2.653 eV per atom and 14.1 Å³ per atom, and is listed with 8 atoms in its primitive cell. On its own mesh of k-points, that structure's gap is 0.5 eV in r²SCAN+rVV10 (a full calculation may find another magnetic order, and a gap that differs by about 1 eV).", "The magnetic order is undecided, since the lowest states are too close to rank with confidence.", "The gap depends on the order: in r²SCAN+rVV10 and on the same k-points, another state, with a net moment of 1.0 μB per formula unit, has a gap that is 0.17 eV narrower.", "Spin–orbit coupling takes its largest spin moment from 0.51 to 0.03 μB.", "The two runs' gaps are 0.86 eV with the coupling and 0.57 eV without it, and the gap that is given adds that change to the ground state's own. The spins' common axis was held where it started, and another may be lower in energy.", "With spin–orbit coupling, Ir's spin density can point many ways within each atom, and r²SCAN has no unique form for that. The run with it takes the locally collinear form, which follows the spin's direction at each point. The gap and Ir's spin can depend strongly on that choice, and on the code. The projected form, which is our DFT code's default and takes only the spin along one axis, tends to give narrower gaps, and the multicollinear form wider ones. None is known to be the most accurate. We haven't tested this form's energies or densities of states against another code."]}, "run_times": {"relaxation_and_ground_state": ["The learned potential PET-MAD, first guess at the structure, which DFT may not use (8 atoms): 12 s on 4 vCPUs (AMD EPYC).", "Our DFT code, r²SCAN+rVV10 single point, 5 runs (8 atoms): from 7 s (192 k-points, light settings) to 25 s (180 k-points, spin-polarised, light settings) on 4 vCPUs, summing to 62 s.", "Our DFT code, r²SCAN+rVV10 single point, 12 runs (spin-polarised): from 5 s (8 atoms, 240 k-points, light settings) to 11 s (16 atoms, 96 k-points, light settings) on 16 vCPUs (AMD EPYC), summing to 94 s.", "Our DFT code, r²SCAN+rVV10 relaxation, 6 runs (spin-polarised): from 8 s (16 atoms, 108 k-points, 2 steps) to 30 s (16 atoms, 192 k-points, 2 steps) on 16 vCPUs (AMD EPYC), summing to 86 s.", "Our DFT code, r²SCAN+rVV10 single point with band energies, 2 runs (16 atoms, 192 k-points, spin-polarised): 26 s (bands at 31 k-points) and 46 s (bands at 298 k-points) on 16 vCPUs (AMD EPYC).", "Our DFT code, r²SCAN+rVV10 single point with band energies (16 atoms, 72 k-points, bands at 14 k-points, spin-polarised): 87 s on 4 vCPUs (Intel Xeon).", "Our DFT code, r²SCAN+rVV10+SOC single point with band energies (16 atoms, 72 k-points, bands at 14 k-points, with a search for the band edges over many further k-points): 13 min on 4 vCPUs (Intel Xeon).", "Together these used 2.1 vCPU-hours."]}}